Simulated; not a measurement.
{"formula": "AgAlGeSe4", "space_group": "I-4", "property": "piezoelectric response", "method": {"name": "r²SCAN+rVV10, from the Berry phases and stresses of strained cells, the Born charges and the vibrations at Γ, at 0 K, with the response to a field in r²SCAN", "program": "dft", "known_error": "In our tests of r²SCAN on three crystals like wurtzite, d₃₃ was 2 to 20% from the measured one, and a soft crystal's coefficients, or those whose electrons' and atoms' parts largely cancel, can be much further off."}, "notes": ["The coefficients are the independent ones of one domain, in Voigt's notation, with x along a and y in the plane of a and b. e is for a held strain, and d for a free crystal. Both change sign in the inverted crystal.", "The remaining notes are on the crystal's structure and ground state.", "r²SCAN+rVV10 puts Cu's and Ag's filled d levels too high, so such a compound's gap is typically 0.6 to 1.1 eV too narrow, and can close."], "caution": "Some of these results are doubtful; see the notes after them.", "values": {"largest_longitudinal_e_C_per_m2": 0.18, "largest_longitudinal_d_pC_per_N": 3.9, "largest_shear_d_pC_per_N": 7.9, "size_of_hydrostatic_d_pC_per_N": 0.0, "largest_longitudinal_g_mV_m_per_N": 47.8, "largest_thickness_coupling_k2_percent": 0.6, "largest_shear_thickness_coupling_k2_percent": 1.5, "largest_clamped_film_e31f_C_per_m2": 0.22, "largest_harvesting_figure_GPa": 0.58, "e_C_per_m2": {"e14": -0.15, "e15": -0.08, "e31": 0.06, "e36": -0.14}, "d_pC_per_N": {"d14": -6.1, "d15": -3.4, "d31": 1.4, "d36": -7.4}, "elastic_constants_GPa": {"C11": 54.4, "C12": 19.8, "C13": 35.0, "C33": 51.8, "C44": 25.2, "C66": 18.8, "C16": -1.0}}, "structure": {"cell": {"a": 5.898, "c": 10.236}, "sites": [["Ag", "2a", 0, 0, 0], ["Al", "2b", 0, 0, 0.5], ["Ge", "2c", 0, 0.5, 0.25], ["Se", "8g", 0.2313, 0.2355, 0.3632]], "relaxed_in": "r²SCAN+rVV10", "starting_structure": "a calculated one from the Alexandria database"}, "ground_state": {"method": "r²SCAN+rVV10", "program": "dft", "energy_above_hull_meV_per_atom": 3, "magnetic_order": "none"}, "notes_on_the_results": {"notes": ["The longitudinal e is largest in size along (x, y, z) = (0.64, 0.50, 0.58), at −0.18 C/m². Of that, +0.50 comes from the electrons with the atoms held, and −0.68 from the atoms' shifts.", "A plate's most nearly longitudinal thickness vibration has a coupling k² of up to 0.6%, with the plate's normal along (x, y, z) = (0.69, 0.51, 0.52). Along it, the static permittivity with the cell held is 8.9, and the stiffness against stretching is 67 GPa. A shear thickness vibration's k² is up to 1.5%, with the normal along (x, y, z) = (0.86, 0.51, 0.00). Its motion is along (x, y, z) = (0.00, 0.00, 1.00), with an e of 0.18 C/m² in size and a stiffness at zero field of 25.2 GPa. The static permittivity along that normal is 8.9.", "In a film that its substrate holds in the plane, the transverse coefficient e₃₁,f, which is the charge on its faces for a stretch in the plane, is up to 0.22 C/m² in size, with the film's normal along (x, y, z) = (0.59, 0.59, 0.55). With that normal, e₃₁,f is +0.22 C/m² for a stretch along (x, y, z) = (0.77, −0.20, −0.61), against +0.07 for one across that. Of the +0.22, −0.38 comes from the electrons with the atoms held, and +0.60 from the atoms' shifts. The harvesting figure e₃₁,f²/ε is up to 0.58 GPa, with the normal along (x, y, z) = (0.59, 0.59, 0.55), where the film's relative permittivity is 9.0.", "In size, the largest longitudinal d is 3.9 pC/N, along (x, y, z) = (0.63, 0.52, 0.58). The largest voltage coefficient g of a plate with electrodes on its faces, which is d over the free crystal's permittivity, both along its normal, is 47.8 mV m/N, along (x, y, z) = (0.63, 0.52, 0.57). The largest shear coefficient of any cut is 7.9 pC/N in size, with the field along c, and the shear in the plane normal to the field. The crystal isn't polar, so an equal pressure on all sides gives no polarisation.", "The electrons' and the atoms' parts largely cancel, so e and the figures that follow from it are rough."]}, "run_times": {"this_property": ["r²SCAN+rVV10 finite-difference Γ-point phonons with their ground state (7 atoms, 5×5×5 k-mesh): 1.7 min on 16 vCPUs (Intel Xeon).", "r²SCAN DFPT permittivity and Born charges with their ground state (7 atoms, 5×5×5 k-mesh, further k-points of its own for the field's response): 27 s on 16 vCPUs (Intel Xeon).", "r²SCAN+rVV10 single point with Berry-phase polarisation, 3 runs (7 atoms, 6×6×6 k-mesh): 18 to 33 s each on 4 vCPUs (Intel Xeon), summing to 82 s.", "r²SCAN+rVV10 single point with Berry-phase polarisation, 2 runs (7 atoms, 6×6×6 k-mesh): 8 to 21 s each on 16 vCPUs.", "Together these used 48 vCPU-minutes."]}}